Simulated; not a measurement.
{"series": "Defects on As's site in BAs, at a charge of +1, as scatterers of heat", "what_changes": "the guest", "about": "These values are gathered from the members' own records, and the series may have further members that aren't given here. A pair of members is compared in the methods that have both. The methods disagree on it if two put it in opposite orders, each by more than any stated margin, and it's otherwise too close to tell if one is within that margin. Signs are counted likewise. A percentage is null where the mean size is within the margin. Agreement between methods doesn't show that they're right.", "quantities": [{"quantity": "the thermal resistivity that 1e20 defects per cm³ add at 300 K, in m K/kW", "methods_and_checks": ["Each value is from VASP's force constants in that method, our T-matrix for one defect, and phono3py's Boltzmann equation, with our own sum over the three lowest branches. HSE06 and PBEsol take part of their force constants from r²SCAN, so the three aren't independent. Scattering by free carriers is left out, and for dopants that give them the measured added resistivity is typically four times r²SCAN's. For other impurities r²SCAN's is typically off by a factor of 1.6, either way. Both missed our pass mark of 1.5. Defects nearly always lower the conductivity, so the tally of signs says little here."], "members": [{"member": "a vacancy", "r²SCAN": 10.2, "HSE06": 10.0, "PBEsol": 10.4}, {"member": "O", "note": "In r²SCAN the guest has moved 0.6 Å off the site of the As that it replaces, so it isn't a plain substitution.", "r²SCAN": 9.88, "HSE06": 9.63, "PBEsol": 10.5}, {"member": "F", "note": "In r²SCAN the guest has moved 0.7 Å off the site of the As that it replaces, so it isn't a plain substitution.", "r²SCAN": 10.9, "HSE06": 10.9, "PBEsol": 11.5}, {"member": "S", "r²SCAN": 3.38, "HSE06": 3.24, "PBEsol": 3.36}, {"member": "Se", "r²SCAN": 0.75, "HSE06": 0.585, "PBEsol": 0.533}], "agreement": {"all methods": {"on_each_member's_sign": {"agree": 5, "disagree": 0}, "on_each_pair's_order": {"agree": 9, "disagree": 1}}, "HSE06 against r²SCAN": {"on_each_member's_sign": {"agree": 5, "disagree": 0}, "on_each_pair's_order": {"agree": 10, "disagree": 0}, "mean_difference": -0.151, "mean_absolute_difference_as_percent_of_the_mean_size": 2.2, "mean_absolute_difference_in_changes_between_members_as_percent_of_their_mean_size": 2.1}, "PBEsol against r²SCAN": {"on_each_member's_sign": {"agree": 5, "disagree": 0}, "on_each_pair's_order": {"agree": 9, "disagree": 1}, "mean_difference": 0.237, "mean_absolute_difference_as_percent_of_the_mean_size": 4.7, "mean_absolute_difference_in_changes_between_members_as_percent_of_their_mean_size": 8.5}}}, {"quantity": "the fall in the conductivity, as a mean over directions, at 300 K with 1e20 defects per cm³, in per cent", "methods_and_checks": ["Each value is from VASP's force constants in that method, our T-matrix for one defect, and phono3py's Boltzmann equation, with our own sum over the three lowest branches. HSE06 and PBEsol take part of their force constants from r²SCAN, so the three aren't independent. Scattering by free carriers is left out, and for dopants that give them the measured added resistivity is typically four times r²SCAN's. For other impurities r²SCAN's is typically off by a factor of 1.6, either way. Both missed our pass mark of 1.5. Defects nearly always lower the conductivity, so the tally of signs says little here."], "members": [{"member": "a vacancy", "r²SCAN": 93.7, "HSE06": 94.2, "PBEsol": 92.8}, {"member": "O", "note": "In r²SCAN the guest has moved 0.6 Å off the site of the As that it replaces, so it isn't a plain substitution.", "r²SCAN": 93.5, "HSE06": 94.0, "PBEsol": 92.9}, {"member": "F", "note": "In r²SCAN the guest has moved 0.7 Å off the site of the As that it replaces, so it isn't a plain substitution.", "r²SCAN": 94.1, "HSE06": 94.6, "PBEsol": 93.5}, {"member": "S", "r²SCAN": 83.0, "HSE06": 84.0, "PBEsol": 80.8}, {"member": "Se", "r²SCAN": 52.0, "HSE06": 48.6, "PBEsol": 39.9}], "agreement": {"margin": 1.0, "all methods": {"on_each_member's_sign": {"agree": 5, "disagree": 0}, "on_each_pair's_order": {"agree": 7, "disagree": 0, "too_close_to_tell": 3}}, "HSE06 against r²SCAN": {"on_each_member's_sign": {"agree": 5, "disagree": 0}, "on_each_pair's_order": {"agree": 7, "disagree": 0, "too_close_to_tell": 3}, "mean_difference": -0.18, "mean_absolute_difference_as_percent_of_the_mean_size": 1.4, "mean_absolute_difference_in_changes_between_members_as_percent_of_their_mean_size": 9.3}, "PBEsol against r²SCAN": {"on_each_member's_sign": {"agree": 5, "disagree": 0}, "on_each_pair's_order": {"agree": 7, "disagree": 0, "too_close_to_tell": 3}, "mean_difference": -3.28, "mean_absolute_difference_as_percent_of_the_mean_size": 3.9, "mean_absolute_difference_in_changes_between_members_as_percent_of_their_mean_size": 25.9}}}, {"quantity": "the guest's mean stiffness against being moved alone, as a change in per cent from that of the atom that it replaces", "methods_and_checks": ["Each value is from VASP's force constants in that method, our T-matrix for one defect, and phono3py's Boltzmann equation, with our own sum over the three lowest branches. HSE06 and PBEsol take part of their force constants from r²SCAN, so the three aren't independent. Scattering by free carriers is left out, and for dopants that give them the measured added resistivity is typically four times r²SCAN's. For other impurities r²SCAN's is typically off by a factor of 1.6, either way. Both missed our pass mark of 1.5."], "members": [{"member": "O", "note": "In r²SCAN the guest has moved 0.6 Å off the site of the As that it replaces, so it isn't a plain substitution.", "r²SCAN": -28.0, "HSE06": -27.0, "PBEsol": -27.0}, {"member": "F", "note": "In r²SCAN the guest has moved 0.7 Å off the site of the As that it replaces, so it isn't a plain substitution.", "r²SCAN": -53.0, "HSE06": -53.0, "PBEsol": -54.0}, {"member": "S", "r²SCAN": -27.0, "HSE06": -23.0, "PBEsol": -23.0}, {"member": "Se", "r²SCAN": -21.0, "HSE06": -18.0, "PBEsol": -18.0}], "agreement": {"margin": 2.0, "all methods": {"on_each_member's_sign": {"agree": 4, "disagree": 0}, "on_each_pair's_order": {"agree": 5, "disagree": 0, "too_close_to_tell": 1}}, "HSE06 against r²SCAN": {"on_each_member's_sign": {"agree": 4, "disagree": 0}, "on_each_pair's_order": {"agree": 5, "disagree": 0, "too_close_to_tell": 1}, "mean_difference": 2.0, "mean_absolute_difference_as_percent_of_the_mean_size": 6.2, "mean_absolute_difference_in_changes_between_members_as_percent_of_their_mean_size": 14.4}, "PBEsol against r²SCAN": {"on_each_member's_sign": {"agree": 4, "disagree": 0}, "on_each_pair's_order": {"agree": 5, "disagree": 0, "too_close_to_tell": 1}, "mean_difference": 1.75, "mean_absolute_difference_as_percent_of_the_mean_size": 7.0, "mean_absolute_difference_in_changes_between_members_as_percent_of_their_mean_size": 17.5}}}]}